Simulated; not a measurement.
{"material": "amorphous Al₇₄Zr₁₄Hf₁₂ oxynitride with 50% N", "family": "amorphous high-κ oxides", "design": {"base": "Al", "second": "Zr", "second_percent": 14, "third": "Hf", "third_percent": 12, "fourth": null, "fourth_percent": 0, "nitrogen": 50}, "nominal_atomic_percent": {"Al": 32.12, "Hf": 5.21, "N": 28.3, "O": 28.3, "Zr": 6.08}, "method": "One cell of this glass, which learned potentials quenched from the melt and DFT then relaxed. One cell's values scatter about the glass's. Springs kept the hot anions from pairing. So fast a quench leaves more disorder than a real glass has, and the composition may really crystallise or unmix. VASP then calculated the cells in r²SCAN+rVV10 at one k-point, without spin. A cell counts as relaxed if no force is over 0.15 eV/Å. A learned potential proposes how the ions follow a strain or a field, and directions in which it slides are pinned. That can leave one cell's modulus a fifth too high. The moduli are Voigt's averages, an upper bound. Neighbours are counted within 1.32 times the cation's usual distance to its three nearest anions, and their means are over the cations. The mean bond length averages each kind of bond's median. The formation energy is from the elements' crystals and molecules, whose runs had their own cutoff and k-meshes, with no correction. The electrons' responses are plain r²SCAN's. The spectrum is of independent electrons on a finer mesh, with the empty bands raised by HSE06's shift. Tauc's line is fitted where α is 30,000 to 200,000 per cm, and no gap is given where it ends well below the cells' lowest transitions. The index is at 633 nm, from ε∞ in a finite field, with that spectrum's dispersion.", "check_against_measurements": {"summary": "Against measurements on dense films and bulk glasses of oxides and oxynitrides, this method's mean error, and its root-mean-square error in a change, were: density 1% low and 5% (45 cases); Young's modulus 18% low and 21% (29 cases); index 1% high and 3% (34 cases); dielectric constant κ 3% low and 37% (76 cases); Tauc gap 13% low and 23% (31 cases, and 1 with no value). Over amorphous materials of all sorts, they were 1% high and 2% for 50 bond lengths, and 1% high and 13% for 53 coordination numbers. No formation energy or thermal conductivity was compared.", "properties": {"density": {"bar": "met", "least_change_taken_as_resolved": "12%"}, "Young's modulus": {"bar": "missed, with an error in a change of 21% (23% among films), against a bar of 11% and 64% for predicting no change", "least_change_taken_as_resolved": "26%"}, "refractive index": {"bar": "missed, with an error in a change of 4.1% among films, against a bar of 3.5% and 19% for predicting no change", "least_change_taken_as_resolved": "7%"}, "dielectric constant κ": {"bar": "missed, with an error in a change of 37% (45% among films), against a bar of 15% and 90% for predicting no change", "least_change_taken_as_resolved": "57%"}, "Tauc gap": {"bar": "missed, with an error in a change of 23%, against a bar of 9% and 39% for predicting no change", "least_change_taken_as_resolved": "26%"}, "mean bond length": {"bar": "missed, with an error in a change of 2.7% among films, against a bar of 2% and 22% for predicting no change", "least_change_taken_as_resolved": "4%"}, "mean coordination number": {"bar": "missed, with an error in a change of 13% (15% among films), against a bar of 10% and 69% for predicting no change", "least_change_taken_as_resolved": "17%"}}}, "atoms_in_the_cell": {"Al": 32, "Hf": 5, "N": 28, "O": 28, "Zr": 6}, "density_g_per_cm3": 4.587, "youngs_modulus_gpa": 183.304, "mean_coordination": 4.628, "mean_bond_length_angstrom": 1.952, "formation_energy_ev_per_atom": -2.323, "bulk_modulus_gpa": 138.446, "shear_modulus_gpa": 71.641, "failures": [], "structure_from_the_learned_potential": {"cubic_cell_side_angstrom": 10.5, "positions_angstrom": {"Al": [[7.757, 4.597, 5.14], [2.69, 7.904, 6.462], [1.723, 1.618, 9.495], [0.435, 7.562, 4.378], [9.6, 5.667, 10.348], [5.41, 3.927, 2.093], [7.126, 3.85, 10.495], [5.233, 3.567, 4.725], [4.427, 0.511, 10.482], [0.857, 9.811, 0.856], [2.718, 3.919, 3.858], [8.181, 4.85, 7.756], [10.118, 7.618, 7.64], [9.858, 5.168, 3.211], [2.471, 9.295, 8.669], [2.705, 9.064, 3.649], [7.137, 1.18, 4.738], [10.304, 10.455, 8.3], [0.436, 2.908, 4.223], [5.967, 6.933, 7.098], [0.309, 2.442, 1.645], [9.494, 7.882, 2.045], [9.725, 0.2, 3.482], [4.88, 5.896, 9.81], [0.105, 5.165, 6.161], [3.911, 8.493, 0.829], [9.33, 2.135, 6.551], [9.44, 2.582, 9.555], [5.131, 9.557, 5.986], [7.945, 2.72, 2.873], [5.596, 9.377, 3.128], [7.531, 9.823, 7.166]], "Hf": [[6.233, 1.911, 7.819], [6.7, 6.477, 2.205], [1.941, 6.584, 1.55], [2.135, 5.984, 9.036], [3.325, 1.295, 2.536]], "N": [[2.256, 8.796, 1.795], [8.039, 0.828, 3.079], [8.232, 5.845, 3.835], [9.667, 3.351, 2.802], [0.891, 5.68, 0.089], [10.235, 1.789, 8.076], [2.182, 7.668, 4.73], [3.422, 6.898, 10.442], [6.733, 8.387, 6.21], [4.868, 10.485, 1.765], [9.142, 6.254, 8.617], [6.759, 2.79, 1.482], [7.399, 3.425, 8.665], [1.21, 10.315, 9.571], [7.014, 3.044, 4.483], [3.888, 4.817, 8.635], [8.402, 6.742, 0.943], [8.968, 9.12, 8.183], [10.009, 6.941, 5.902], [4.259, 2.938, 3.237], [5.865, 5.127, 0.656], [9.693, 8.88, 3.784], [1.626, 7.737, 7.989], [0.221, 6.676, 2.712], [2.563, 0.284, 4.151], [7.811, 1.072, 6.491], [9.156, 4.014, 6.297], [5.632, 5.249, 3.533]], "O": [[5.761, 1.343, 9.753], [3.871, 9.491, 9.784], [8.694, 1.252, 10.44], [4.306, 7.033, 6.42], [3.344, 9.586, 6.854], [1.45, 4.898, 7.287], [9.874, 8.902, 0.696], [4.938, 7.695, 2.122], [3.731, 4.657, 5.242], [1.664, 2.829, 2.776], [6.127, 6.938, 8.876], [6.954, 5.538, 6.514], [2.657, 1.879, 7.944], [7.062, 8.315, 3.215], [10.266, 1.406, 4.93], [4.437, 8.677, 4.34], [0.594, 2.617, 10.444], [0.338, 0.654, 2.047], [8.942, 4.054, 0.066], [0.648, 4.695, 4.494], [5.02, 2.774, 6.43], [3.011, 1.511, 0.387], [5.815, 10.379, 7.498], [2.906, 5.452, 2.902], [5.759, 0.106, 4.619], [0.692, 10.016, 6.778], [1.976, 2.791, 5.316], [6.919, 9.308, 0.218]], "Zr": [[7.18, 0.695, 0.983], [4.16, 6.514, 4.234], [3.189, 3.736, 7.135], [1.939, 0.795, 6.026], [7.922, 7.963, 9.763], [8.206, 7.701, 4.865]]}}, "structure_relaxed_by_dft": {"cubic_cell_side_angstrom": 10.44, "positions_angstrom": {"Al": [[7.725, 4.577, 5.087], [2.662, 7.85, 6.419], [1.695, 1.611, 9.415], [0.43, 7.512, 4.335], [9.559, 5.623, 10.306], [5.362, 3.893, 2.071], [7.083, 3.802, 10.428], [5.206, 3.569, 4.689], [4.402, 0.536, 10.418], [0.834, 9.763, 0.843], [2.676, 3.903, 3.843], [8.169, 4.824, 7.699], [10.076, 7.577, 7.598], [9.811, 5.148, 3.152], [2.47, 9.222, 8.639], [2.684, 9.021, 3.624], [7.09, 1.185, 4.728], [10.237, 10.388, 8.245], [0.419, 2.895, 4.201], [5.932, 6.881, 7.062], [0.291, 2.445, 1.615], [9.432, 7.838, 2.031], [9.668, 0.2, 3.462], [4.867, 5.878, 9.761], [0.134, 5.137, 6.104], [3.926, 8.501, 0.849], [9.285, 2.119, 6.507], [9.363, 2.576, 9.462], [5.075, 9.5, 5.977], [7.886, 2.697, 2.852], [5.566, 9.368, 3.166], [7.473, 9.762, 7.149]], "Hf": [[6.188, 1.901, 7.778], [6.655, 6.442, 2.197], [1.965, 6.578, 1.545], [2.144, 5.951, 8.987], [3.259, 1.295, 2.513]], "N": [[2.233, 8.786, 1.778], [7.968, 0.806, 3.064], [8.195, 5.824, 3.791], [9.6, 3.332, 2.789], [0.911, 5.657, 0.097], [10.228, 1.784, 8.01], [2.171, 7.607, 4.683], [3.424, 6.908, 10.353], [6.689, 8.342, 6.178], [4.815, 10.382, 1.751], [9.111, 6.21, 8.575], [6.702, 2.742, 1.467], [7.446, 3.363, 8.602], [1.195, 10.244, 9.506], [6.981, 3.025, 4.458], [3.904, 4.769, 8.594], [8.363, 6.684, 0.952], [8.906, 9.062, 8.149], [9.958, 6.9, 5.864], [4.223, 2.911, 3.215], [5.839, 5.086, 0.66], [9.64, 8.828, 3.755], [1.602, 7.694, 7.941], [0.238, 6.651, 2.673], [2.538, 0.295, 4.139], [7.77, 1.06, 6.471], [9.127, 3.987, 6.234], [5.607, 5.203, 3.53]], "O": [[5.742, 1.366, 9.711], [3.865, 9.463, 9.72], [8.661, 1.219, 10.356], [4.276, 6.989, 6.4], [3.315, 9.529, 6.819], [1.454, 4.879, 7.247], [9.768, 8.874, 0.678], [4.844, 7.589, 2.165], [3.691, 4.634, 5.215], [1.647, 2.805, 2.755], [6.118, 6.889, 8.828], [6.932, 5.504, 6.47], [2.679, 1.834, 7.896], [7.003, 8.28, 3.199], [10.186, 1.392, 4.894], [4.408, 8.642, 4.351], [0.585, 2.617, 10.362], [0.324, 0.661, 2.027], [8.889, 4.021, 0.093], [0.677, 4.684, 4.438], [5.008, 2.767, 6.379], [2.979, 1.519, 0.378], [5.767, 10.319, 7.485], [2.895, 5.4, 2.865], [5.706, 0.134, 4.624], [0.639, 9.919, 6.709], [1.943, 2.772, 5.295], [6.809, 9.215, 0.223]], "Zr": [[7.159, 0.666, 0.985], [4.138, 6.48, 4.207], [3.18, 3.702, 7.094], [1.9, 0.775, 6.012], [7.896, 7.915, 9.718], [8.164, 7.658, 4.848]]}}, "run_times": ["melt and quench on the learned potential PET-MAD-S 1.6 (with VASP's single points, to correct its pressure), 6 runs (97 to 99 atoms): 4,768 to 5,236 s each on 4 vCPUs (AMD EPYC).", "r²SCAN+rVV10 relaxation in VASP, 6 runs (97 to 99 atoms): 202 to 486 s each on 16 vCPUs (AMD EPYC, Intel Xeon).", "r²SCAN response to a field in VASP, 4 runs (99 atoms): 1,154 to 1,724 s each on 16 vCPUs (AMD EPYC).", "r²SCAN+rVV10 force constants in VASP, 4 runs (99 atoms): 401 to 643 s each on 16 vCPUs (AMD EPYC, Intel Xeon).", "r²SCAN+rVV10 elastic constants in VASP, 6 runs (97 to 99 atoms): 644 to 1,126 s each on 16 vCPUs (AMD EPYC, Intel Xeon).", "HSE06 levels in VASP, 4 runs (99 atoms): 113 to 175 s each on 16 vCPUs (AMD EPYC, Intel Xeon).", "r²SCAN optical spectrum in VASP, 4 runs (99 atoms): 513 to 657 s each on 16 vCPUs (AMD EPYC)."]}